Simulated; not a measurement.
{"formula": "Rh2Zn", "space_group": "Cm", "property": "optical response and colour of a metal", "method": {"name": "r²SCAN", "program": "dft", "known_error": "In our tests on 21 metals, its reflectance near 633 nm missed the measured one by 4 percentage points in the median, but by 19 to 28 in copper, TiN and AuAl₂, and in an earlier test by 38 in VN."}, "notes": ["The spectrum is that of independent particles, without local fields or spin–orbit coupling. The free electrons' damping isn't calculated, but taken as 0.1 eV. The transitions between bands are smeared by 0.1 eV, and their lifetimes, which would smooth peaks and dips, are left out.", "A reflectance is a flat surface's at normal incidence, and the colour is that of its mirror reflection in daylight. They and ε are means over polarisations. The film is free-standing and has that mean ε, and the sunlight is AM1.5G. The sphere is far smaller than the wavelength, and a value for a range is a mean over photon energy.", "The lowest plasmon is taken as the first energy at which ε₁ rises through zero with an ε₂ under 2, or under 5 if that zero is sharp. The strongest peak of energy loss can lie far higher. Over 8 eV ε₁ often grazes zero, so the plasmon can be many eV wide, and another zero could have counted. Its energy hasn't been tested against measurement."], "structure": {"cell": {"a": 9.682, "b": 2.735, "c": 6.353, "beta": 103.4}, "sites": [["Rh", "2a", 0, 0, 0], ["Rh", "2a", 0.0636, 0, 0.6103], ["Rh", "2a", 0.3401, 0, 0.6669], ["Rh", "2a", 0.6772, 0, 0.3266], ["Zn", "2a", 0.4, 0, 0.283], ["Zn", "2a", 0.721, 0, 0.9368]], "relaxed_in": "r²SCAN", "starting_structure": "a calculated one from the Alexandria database"}, "values": {"unscreened_plasma_energy_of_free_electrons_eV": 4.65, "least_unscreened_plasma_energy_over_polarisations_eV": 3.13, "polarisation_of_plasmon_and_onset": "in the direction in which the crystal conducts best", "lowest_plasmon_eV": 21.05, "interband_onset_eV": null, "reflectance_percent": {"450 nm": 66, "550 nm": 69, "633 nm": 70, "650 nm": 71}, "permittivity_at_633_nm": {"ε1": -16, "ε2": 28}, "interband_ε2": {"0.5 eV": 121, "0.75 eV": 85, "1 eV": 67, "1.25 eV": 51, "1.5 eV": 40, "2 eV": 27, "3 eV": 13, "5 eV": 6.2}, "plasmonic_quality_−ε1/ε2_at_633_nm": 0.56, "colour_CIELAB": {"L*": 87, "a*": 0, "b*": 3, "C*": 3}, "sunlight_absorbed_by_an_opaque_piece_percent": 28, "daylight_through_a_10_nm_film_percent": 16, "width_of_hyperbolic_range_eV": 0.0, "absorption_of_a_small_sphere_in_water_um2_per_um3": {"400 to 700 nm": 12, "700 to 1350 nm": 2.8}, "mean_interband_ε2_from_800_to_2500_nm": 69}, "ground_state": {"method": "r²SCAN", "program": "dft", "energy_above_hull_meV_per_atom": 78, "magnetic_order": "none"}, "notes_on_the_results": {"notes": ["The free electrons' plasma energy is 4.65 eV (6.0 along b, 4.3 at 42° from c and 3.1 at 29° from a). The plasmon is given for light polarised in the direction in which the crystal conducts best. That polarisation's ε₁ first rises through zero at 10.83 eV, but with an ε₂ of 2.5 that is too damped to count as a plasmon. With such a loss a zero counts only if its width is under a fifth of its energy, and this one's width is 9.61 eV. The lowest zero that is sharp, or has little loss, is the plasmon at 21.05 eV.", "For light polarised in the direction in which the crystal conducts best, the ε₂ of the transitions between bands is already over 1 at 0.3 eV, the lowest energy that is looked at, so no onset is given. A clear window, in which it stays under 1 just above the plasmon, is looked for only where the plasmon lies under 5 eV.", "At 633 nm, depending on the polarisation, the reflectance runs from 68 to 72%, a contrast of 4 points.", "The absorption of a small sphere of it in water has no strong, clear peak between 0.5 and 5 eV, but rises to 84 μm² per μm³ by 5 eV. The sphere's plasmon needs ε₁ near −3.5 and a small ε₂.", "From 0.3 eV, the lowest energy that is looked at, to 0.61 eV, ε₁ is negative for one polarisation and positive for another. But to count as hyperbolic it has to be larger in size than ε₂ in both, and no such range is 0.05 eV wide. Within that stretch it comes nearest at 0.52 eV, where ε is −123 + 122i along b and 11 + 146i at 22° from a."]}, "run_times": {"this_property": ["r²SCAN single point with independent-particle optics (6 atoms, 768 k-points, 384-point k-mesh for the optics, 95 bands, k·p interpolation between the k-points): 1.9 min on 4 vCPUs (AMD EPYC)."]}}